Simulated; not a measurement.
{"formula": "Sc2MoO6", "space_group": "P4_2/mnm", "property": "surface energy and band edges", "of": {"face": "(1 1 0)", "termination": "O, with 2 O at 0.66 Å beneath it as cut"}, "method": {"name": "r²SCAN on a slab, with HSE06 for the band edges that are marked so", "program": "dft", "known_error": "In our tests on ten faces, ionisation energies were on average 0.4 eV off in HSE06 and 0.8 in r²SCAN, and up to 1.1 and 1.7 too low (MgO), and seven faces' affinities 0.3 and 0.4 eV off on average, and up to 0.9 and 1.2; the surface energy is untested."}, "notes": ["The cut isn't flat, but goes round some atoms.", "The cut breaks 12.8 Sc–O (2.09 to 2.11 Å) bonds per nm², for the two new faces together.", "The slab is bare and stoichiometric. A learned potential (PET-OMat) chose its cut and starting positions, from which r²SCAN relaxed it, with its middle held. A reconstruction may have been missed.", "The remaining notes are on the crystal's structure and ground state.", "The gap in r²SCAN is typically 20 to 30% too narrow, by our tests."], "caution": "Some of these results are doubtful; see the notes after them.", "structure": {"cell": {"a": 4.752, "c": 9.309}, "sites": [["Sc", "4e", 0, 0, 0.3333], ["Mo", "2a", 0, 0, 0], ["O", "4f", 0.2875, 0.2875, 0], ["O", "8j", 0.3101, 0.3101, 0.3472]], "relaxed_in": "r²SCAN", "starting_structure": "a calculated one from the Alexandria database", "slab": {"atoms": 108, "thickness_A": 20.2, "surface_cell": {"a": 6.72, "b": 9.31, "gamma": 90.0}}}, "values": {"surface_energy_J_per_m2": 0.82, "ionisation_energy_eV": 7.26, "electron_affinity_eV": 5.13, "ionisation_energy_hse06_eV": 7.97, "electron_affinity_hse06_eV": 4.89, "gap_at_face_eV": 2.13, "tensile_surface_stress_averaged_over_directions_N_per_m": 1.2, "outer_atoms_move_out_from_slab_middle_A": {"O": 0.14}}, "ground_state": {"method": "r²SCAN", "program": "dft", "energy_above_hull_meV_per_atom": 50, "magnetic_order": "none"}, "notes_on_the_results": {"notes": ["The surface stress isn't converged with thickness: a thinner slab gives 1.6 N/m.", "Another cut of this face gives 0.89 J/m²."]}, "run_times": {"this_property": ["The learned potential PET-OMat, first guess at the structure, which DFT may not use (18 atoms): 20 s on 4 vCPUs (Intel Xeon).", "The learned potential PET-OMat, screening and relaxations of candidate slabs, 3 runs (at most 128 atoms): from 2.0 min (1 face) to 8.1 min (13 faces) on 16 vCPUs, summing to 14 min.", "r²SCAN relaxation in a fixed cell, 2 runs (72 atoms, 6 k-points, cell with vacuum): 19 s (6 steps) and 32 s (8 steps) on 16 vCPUs (AMD EPYC).", "r²SCAN single point, 3 runs: from 12 s (18 atoms, 90 k-points) to 64 s (72 atoms, 9 k-points, cell with vacuum) on 4 vCPUs, summing to 1.7 min.", "r²SCAN single point (72 atoms, 9 k-points, cell with vacuum): 27 s on 16 vCPUs (AMD EPYC).", "r²SCAN relaxation in a fixed cell, 6 runs (cell with vacuum): from 25 s (54 atoms, 8 k-points, 6 steps) to 48 s (90 atoms, 8 k-points, 9 steps) on 16 vCPUs (AMD EPYC), summing to 4.0 min.", "r²SCAN single point, 6 runs (cell with vacuum): from 15 s (54 atoms, 10 k-points) to 31 s (90 atoms, 15 k-points) on 16 vCPUs (AMD EPYC), summing to 2.4 min.", "r²SCAN single point, 5 runs: from 13 s (18 atoms, 60 k-points) to 39 s (72 atoms, 4 k-points, cell with vacuum) on 4 vCPUs (AMD EPYC), summing to 2.6 min.", "r²SCAN single point with band energies, 4 runs (cell with vacuum): from 51 s (90 atoms, 10 k-points, bands at 18 k-points) to 74 s (90 atoms, 15 k-points, bands at 18 k-points) on 16 vCPUs (AMD EPYC), summing to 4.1 min.", "r²SCAN single point with band energies (18 atoms, 75 k-points, bands at 1 k-point): 6 s on 4 vCPUs (AMD EPYC).", "HSE06 single point with band energies (18 atoms, 75 k-points, bands at 3 k-points): 17 s on 16 vCPUs (AMD EPYC).", "HSE06 single point, 4 runs (cell with vacuum): from 80 s (54 atoms, 6 k-points) to 1.9 min (72 atoms, 4 k-points) on 16 vCPUs (AMD EPYC), summing to 6.2 min.", "Together these used 8.8 vCPU-hours.", "These runs were for 4 cuts of its faces together."]}}